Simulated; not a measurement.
{"formula": "Ti6CuGa", "space_group": "P4/mmm", "property": "altermagnetism and spin splitting", "method": {"name": "r²SCAN", "program": "dft", "known_error": "Its classing of a given order agreed with a second analysis for all 137 antiferromagnets in our tests, so it is as sure as the calculated order and structure."}, "notes": ["In the calculated order, spins are opposed in all of the Ti2–Ti3 pairs at 2.84 Å and in none of the Ti3–Ti3 pairs at 3.94 Å. An element's sites are numbered as they come in the structure. The real crystal's pattern can be another.", "The remaining notes are on the crystal's structure and ground state.", "r²SCAN can give a metal moments that are too large, or that the real one lacks, and can choose the wrong order."], "caution": "The crystal's structure or ground state is in some doubt; see the notes after the results.", "values": {"is_altermagnet": false, "largest_spin_moment_within_a_sphere_μB": 0.66}, "structure": {"cell": {"a": 3.992, "c": 7.977}, "sites": [["Ti", "1a", 0, 0, 0], ["Ti", "1b", 0, 0, 0.5], ["Ti", "4i", 0, 0.5, 0.2471], ["Cu", "1c", 0.5, 0.5, 0], ["Ga", "1d", 0.5, 0.5, 0.5]], "relaxed_in": "r²SCAN", "starting_structure": "a calculated one from the Alexandria database"}, "ground_state": {"method": "r²SCAN", "program": "dft", "energy_above_hull_meV_per_atom": 53, "magnetic_order": "antiferromagnetic"}, "notes_on_the_results": {"notes": ["It isn't an altermagnet, since a translation takes one spin's atoms to the other's, which makes the two spins' bands the same at every k-point. None of the orders that were searched is one.", "The remaining notes are on the crystal's structure and ground state.", "In its magnetic order, a distortion strains the crystal by up to 0.4%, which is averaged out in the structure that is given."]}}